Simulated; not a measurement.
{"material": "amorphous Ge₁₈Ga₁₆Te₆₆", "family": "selector and phase-change alloys", "design": {"base": "Te", "second": "Ge", "second_percent": 18, "third": "Ga", "third_percent": 16, "fourth": null, "fourth_percent": 0}, "nominal_atomic_percent": {"Ga": 16.0, "Ge": 18.0, "Te": 66.0}, "method": "One cell of this glass, which learned potentials quenched from the melt and DFT then relaxed. One cell's values scatter about the glass's. The melts were cooled under a load, which was chosen to bring six trial glasses near their measured densities. So fast a quench leaves more disorder than a real glass has, and the composition may really crystallise or unmix. VASP then calculated the cells in r²SCAN+rVV10 at one k-point, without spin. A cell counts as relaxed if no force is over 0.15 eV/Å. A learned potential proposes how the ions follow a strain or a field, and directions in which it slides are pinned. That can leave one cell's modulus a fifth too high. The moduli are Voigt's averages, an upper bound. Neighbours are counted within 0.4 Å of the sum of their covalent radii but not across four-membered rings, and their means are over the atoms. The mean bond length averages each kind of bond's median. The formation energy is from the elements' crystals and molecules, whose runs had their own cutoff and k-meshes, with no correction. The electrons' responses are plain r²SCAN's. The spectrum is of independent electrons on a finer mesh, with the empty bands raised by HSE06's shift. Tauc's line is fitted where α is 100,000 to 400,000 per cm. The index is at 1550 nm, from that spectrum alone. The index leaves out the defects' absorption, below the Tauc gap or under 0.25 eV in r²SCAN. A nearly gapless cell's index can be a fifth from the others'.", "check_against_measurements": {"summary": "Against measurements on chalcogenide films and glasses, this method's mean error, and its root-mean-square error in a change, were: density 3% low and 4% (32 cases, and 1 with no value); Young's modulus 14% low and 20% (32 cases); index 7% high and 11% (18 cases); dielectric constant κ 4% high and 24% (8 cases, and 2 with no value); Tauc gap 22% low and 29% (27 cases). Over amorphous materials of all sorts, they were 1% high and 2% for 50 bond lengths, and 1% high and 13% for 53 coordination numbers. Between like materials the Tauc gap did no better than predicting no change. There were too few cases to judge dielectric constant κ. No formation energy or thermal conductivity was compared.", "properties": {"density": {"bar": "met", "least_change_taken_as_resolved": "10%"}, "Young's modulus": {"bar": "missed, with an error in a change of 20%, against a bar of 13% and 44% for predicting no change", "least_change_taken_as_resolved": "22%"}, "refractive index": {"bar": "missed, with an error in a change of 11%, against a bar of 3.5% and 22% for predicting no change", "least_change_taken_as_resolved": "13%"}, "mean bond length": {"bar": "missed, with an error in a change of 2.7% among films, against a bar of 2% and 22% for predicting no change", "least_change_taken_as_resolved": "4%"}, "mean coordination number": {"bar": "missed, with an error in a change of 13% (15% among films), against a bar of 10% and 69% for predicting no change", "least_change_taken_as_resolved": "17%"}}, "failed": {"Tauc gap, between like materials": "an error in a change of 29%, against a bar of 9% and 24% for predicting no change"}}, "atoms_in_the_cell": {"Ga": 16, "Ge": 18, "Te": 66}, "density_g_per_cm3": 5.394, "youngs_modulus_gpa": 23.789, "mean_coordination": 2.9, "mean_bond_length_angstrom": 2.689, "formation_energy_ev_per_atom": -0.082, "bulk_modulus_gpa": 18.927, "shear_modulus_gpa": 9.217, "failures": [], "structure_from_the_learned_potential": {"cubic_cell_side_angstrom": 14.869, "positions_angstrom": {"Ga": [[1.335, 8.375, 4.935], [2.204, 2.595, 10.096], [4.877, 4.174, 9.415], [9.944, 14.071, 10.561], [5.278, 12.596, 0.079], [1.157, 14.092, 8.309], [3.145, 2.288, 2.639], [11.187, 3.912, 7.893], [10.558, 10.617, 2.558], [4.044, 3.16, 13.488], [8.502, 5.751, 8.413], [10.851, 4.951, 2.273], [11.771, 5.09, 10.906], [12.611, 8.642, 10.878], [3.18, 1.765, 6.546], [6.347, 9.163, 9.758]], "Ge": [[10.015, 1.275, 3.21], [9.483, 0.478, 6.757], [13.182, 7.738, 3.215], [13.164, 9.881, 14.472], [7.597, 13.044, 4.295], [7.91, 12.468, 8.26], [12.583, 3.213, 14.357], [14.78, 10.412, 8.332], [5.37, 6.025, 12.89], [5.726, 5.321, 1.702], [3.026, 14.145, 12.289], [8.604, 11.176, 12.083], [14.389, 11.595, 3.682], [13.917, 2.534, 3.072], [5.392, 8.958, 14.533], [5.699, 10.118, 6.341], [14.575, 12.539, 11.392], [1.777, 5.016, 4.833]], "Te": [[4.366, 1.575, 8.939], [11.968, 3.753, 4.321], [8.479, 14.197, 1.927], [14.652, 0.738, 4.849], [1.101, 4.059, 2.368], [7.271, 10.84, 14.696], [3.455, 6.627, 1.805], [0.17, 7.723, 11.401], [4.422, 8.732, 8.087], [2.492, 14.744, 1.996], [12.28, 10.069, 4.525], [3.72, 7.192, 4.704], [6.104, 3.726, 11.82], [8.879, 13.718, 12.883], [10.12, 2.479, 13.832], [13.734, 12.787, 8.413], [1.293, 12.89, 13.816], [8.098, 1.784, 5.055], [14.463, 6.552, 5.494], [8.706, 8.304, 9.123], [2.551, 14.113, 6.043], [8.038, 10.44, 3.404], [1.525, 10.566, 6.297], [2.006, 1.738, 12.631], [5.258, 2.779, 0.933], [9.246, 6.973, 2.742], [2.975, 13.014, 9.896], [6.268, 4.968, 7.453], [10.812, 7.221, 11.995], [5.505, 14.369, 12.98], [12.414, 10.937, 12.148], [5.544, 12.684, 6.862], [13.708, 3.782, 12.11], [2.535, 5.146, 9.917], [7.169, 6.587, 14.729], [13.339, 5.061, 8.823], [13.515, 1.193, 0.877], [8.033, 0.254, 8.975], [0.656, 8.95, 2.447], [8.239, 9.309, 6.203], [12.999, 14.43, 12.912], [9.045, 3.176, 1.409], [2.941, 5.591, 13.781], [12.706, 13.909, 3.854], [10.24, 11.684, 9.516], [1.44, 10.193, 10.537], [6.386, 11.631, 10.59], [3.179, 11.008, 14.764], [9.535, 3.867, 10.03], [12.616, 5.554, 0.547], [10.989, 8.819, 0.632], [13.736, 12.004, 1.001], [12.863, 8.693, 8.289], [10.101, 5.686, 6.324], [7.265, 5.346, 3.842], [11.798, 1.423, 7.336], [4.893, 8.352, 11.845], [0.108, 1.449, 9.151], [11.966, 0.812, 10.677], [1.011, 3.246, 6.635], [5.153, 13.923, 2.373], [0.345, 8.243, 14.143], [10.835, 12.823, 1.152], [9.778, 12.886, 5.954], [4.499, 9.97, 4.067], [4.6, 2.914, 4.691]]}}, "structure_relaxed_by_dft": {"cubic_cell_side_angstrom": 14.946, "positions_angstrom": {"Ga": [[1.319, 8.356, 5.016], [2.168, 2.63, 10.209], [4.868, 4.221, 9.493], [9.912, 14.24, 10.592], [5.394, 12.725, 0.01], [1.184, 14.209, 8.361], [3.264, 2.315, 2.698], [11.229, 3.864, 7.961], [10.528, 10.585, 2.567], [4.065, 3.209, 13.582], [8.537, 5.772, 8.431], [10.984, 4.9, 2.339], [11.767, 5.167, 10.957], [12.639, 8.689, 11.005], [3.132, 1.868, 6.627], [6.367, 9.175, 9.716]], "Ge": [[10.172, 1.273, 3.166], [9.609, 0.428, 6.734], [13.355, 7.782, 3.147], [13.133, 9.884, 14.594], [7.714, 13.137, 4.237], [7.947, 12.458, 8.25], [12.643, 3.226, 14.374], [14.852, 10.489, 8.441], [5.439, 6.142, 12.986], [5.802, 5.359, 1.732], [3.043, 14.291, 12.423], [8.775, 11.218, 12.006], [14.249, 11.555, 3.903], [14.089, 2.372, 3.015], [5.312, 9.12, 14.562], [5.559, 10.289, 6.329], [14.597, 12.579, 11.458], [1.778, 4.973, 4.89]], "Te": [[4.332, 1.619, 9.033], [12.104, 3.519, 4.338], [8.554, 14.269, 1.874], [0.132, 0.173, 4.184], [1.165, 4.014, 2.409], [7.291, 10.888, 14.653], [3.465, 6.593, 1.785], [0.167, 7.823, 11.544], [4.322, 8.924, 8.139], [2.664, 14.793, 2.108], [12.169, 9.919, 4.57], [3.709, 7.218, 4.75], [6.125, 3.823, 11.908], [8.86, 13.776, 12.93], [10.162, 2.536, 13.873], [13.853, 12.899, 8.44], [1.272, 12.992, 13.899], [8.251, 1.758, 5.014], [14.469, 6.511, 5.425], [8.732, 8.321, 9.128], [2.618, 14.214, 6.079], [8.004, 10.511, 3.4], [1.43, 10.605, 6.347], [1.989, 1.809, 12.773], [5.312, 2.79, 0.926], [9.381, 6.946, 2.831], [2.954, 13.144, 10.002], [6.226, 5.114, 7.539], [10.831, 7.256, 12.112], [5.636, 14.431, 12.924], [12.428, 11.002, 12.248], [5.524, 12.901, 6.773], [13.75, 3.881, 12.127], [2.527, 5.186, 10.072], [7.233, 6.663, 14.837], [13.352, 5.116, 8.861], [13.773, 1.226, 0.672], [8.054, 0.225, 8.869], [0.714, 9.179, 2.563], [8.107, 9.479, 6.228], [12.96, 14.584, 12.972], [9.139, 3.194, 1.416], [3.012, 5.665, 13.898], [12.536, 13.887, 4.462], [10.379, 11.872, 9.585], [1.415, 10.357, 10.689], [6.524, 11.678, 10.499], [3.225, 11.178, 14.927], [9.569, 3.88, 10.084], [12.813, 5.482, 0.644], [10.921, 8.799, 0.623], [13.731, 11.983, 1.134], [12.952, 8.761, 8.415], [10.151, 5.601, 6.342], [7.352, 5.329, 3.887], [11.926, 1.384, 7.369], [4.861, 8.409, 11.838], [0.076, 1.451, 9.255], [11.929, 0.949, 10.78], [0.913, 3.236, 6.674], [5.447, 14.087, 2.322], [0.352, 8.351, 14.284], [10.942, 12.778, 1.146], [10.014, 12.926, 5.863], [4.399, 9.996, 4.033], [4.649, 2.954, 4.797]]}}, "run_times": ["melt and quench on a learned NEP in LAMMPS, and an anneal on PET-MAD-S 1.6, 6 runs (100 atoms): 905 to 1,063 s each on 4 vCPUs (AMD EPYC).", "r²SCAN+rVV10 relaxation in VASP, 6 runs (100 atoms): 841 to 1,526 s each on 16 vCPUs (AMD EPYC, Intel Xeon).", "r²SCAN response to a field in VASP, with no result, 2 runs: 139 to 5,842 s each on 16 vCPUs (AMD EPYC).", "r²SCAN+rVV10 elastic constants in VASP, 6 runs (100 atoms): 858 to 1,045 s each on 16 vCPUs (AMD EPYC, Intel Xeon).", "HSE06 levels in VASP, 4 runs (100 atoms): 149 to 297 s each on 16 vCPUs (Intel Xeon).", "r²SCAN optical spectrum in VASP, 4 runs (100 atoms): 401 to 1,157 s each on 16 vCPUs (AMD EPYC, Intel Xeon).", "r²SCAN response to a field in VASP, 2 runs (100 atoms): 3,577 to 6,183 s each on 16 vCPUs (AMD EPYC, Intel Xeon).", "r²SCAN+rVV10 force constants in VASP, 2 runs (100 atoms): 601 to 818 s each on 16 vCPUs (AMD EPYC, Intel Xeon)."]}